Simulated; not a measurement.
{"material": "amorphous SiO₂/largely crystalline HfO₂ with an oxide layer of 50% Ba and 50% Sr", "family": "dipole layers between amorphous silica and largely crystalline hafnia", "design": {"dopant": "Ba", "codopant": "Sr", "share": 50}, "added_cations_1e14_per_cm2": {"Ba": 3.63, "Sr": 3.63}, "method": "Learned potentials made this structure. NEP89 quenched the two films, and PET-MAD relaxed them, and then, with every mass set to 25 u, melted the middle of the stack at 5000 K, held it at 3200 K for 4.5 ps, cooled it to 1400 K in 9 ps and then to 100 K, and relaxed it. r²SCAN at 500 eV (PAW, Γ point, dipole correction) then relaxed it for up to 12 steps, towards 0.12 eV/Å. Atoms tagged 0 stayed where the potentials put them, and those tagged 2 moved as one body. The undoped stacks' and crystalline oxides' values were calculated beforehand in the DFT code, with the same PAW files. A threshold shift is the vacuum step of a blank, which is the same stack with a layer of HfO₂, less this stack's.", "check_against_measurements": "This method missed its check: for six elements, differences between mean shifts were 0.32 V off, where 0.25 was allowed and predicting no change gives 0.44. That supports a large change's direction, and not its size. The other quantities are unchecked. No measured shift was compared for Ba. Measured with Sr alone, in other stacks: the most negative of five caps of unknown dose (Kirsch et al., Applied Physics Letters, 2008), whose shifts were 0.25 to 0.6 V in size (Sivasubramani et al., VLSI Symposium 2007).", "limits": "There is no silicon channel, gate metal or fixed charge, and the layer was put at the interface by hand. The potentials have no explicit long-range electrostatics. PET-MAD's energies favour large dipoles more than r²SCAN's do, so it probably exaggerates differences between layers. The slab's free faces can set its gap. The melt's height is fixed by an assumed volume for each oxide, which the added thickness mostly repeats.", "note": "This is one small glass. Its step scatters from glass to glass by 0.6 to 1.2 V, depending on the layer, so only the mean of many is a prediction. A state's shares are as the DFT code divides it among the atoms, and another division would give other shares.", "zero_of_the_shifts": "The blank only adds HfO₂ to HfO₂, which should shift nothing, yet its vacuum step lies 0.26 ± 0.05 V from that of the stack with no layer, for an unknown cause. So the zero of these shifts is unsure by about that much, and those from the blank were mostly more negative than the measured ones.", "threshold_shift_of_all_cells_V": {"mean": -1.174, "standard_error": 0.09, "cells": 127, "mean_from_the_stack_with_no_layer": -0.912}, "r2SCAN": {"vacuum_step_hafnia_less_silica_eV": 0.813, "slab_gap_eV": 3.117, "highest_filled_state_shares": {"O": 0.95, "Si": 0.0, "Hf": 0.04, "Ba": 0.0, "Sr": 0.0}, "lowest_empty_state_shares": {"O": 0.63, "Si": 0.21, "Hf": 0.0, "Ba": 0.02, "Sr": 0.13}, "threshold_shift_V": -2.195, "largest_force_left_eV_per_angstrom": 0.07, "dopants": {"Ba": {"effective_coordination_number": 5.26, "oxygen_bond_angstrom": 2.654, "share_of_its_oxygens_on_Si": 0.41, "share_of_its_oxygens_on_Hf": 0.59}, "Sr": {"effective_coordination_number": 5.08, "oxygen_bond_angstrom": 2.559, "share_of_its_oxygens_on_Si": 0.5, "share_of_its_oxygens_on_Hf": 0.5}}, "Si_O_Si_bridges": 44, "oxygens_on_one_Si": 7, "O_O_bonds": 0}, "structure_from_the_learned_potentials": {"cell_angstrom": [10.5, 10.5, 29.0], "elements": "O O O O O O O O Si O Si O O O Si O Si O O Si O Si O O Si Si Si O O O Si O O O Si O Si O O O Si O O O O O O O O Si Si Si Si O Si O O O O Si O O Si O Si O Si O O O Si Si Hf O O Hf Hf O O O O Hf O O O O O Hf O Hf O O O O Hf O O Hf O Hf O Hf O O O O O O Hf O O O O Hf Hf Hf O Hf O O Hf O O O Hf O Hf O O O Hf Hf O O Hf O Hf O O O Hf O Hf O Ba Sr Ba O O O O Ba O O Sr O Sr Ba O Sr", "tags": "0010101011011011001010000001111001010101011010001010001011110011101010112121222212122121111211212112121222112222121121221121221221221121111212111111111111111111", "positions_angstrom": [[5.346, 7.885, 5.354], [6.791, 5.822, 5.755], [7.81, 8.158, 11.881], [0.037, 2.566, 6.57], [5.808, 6.381, 11.585], [3.437, 4.273, 7.989], [0.792, 4.536, 11.981], [1.665, 0.792, 5.602], [5.57, 10.465, 12.742], [7.761, 1.09, 10.386], [1.586, 2.216, 6.364], [7.187, 5.099, 9.637], [1.566, 9.954, 10.357], [2.336, 8.826, 7.1], [8.433, 0.253, 9.121], [1.789, 3.792, 9.669], [7.77, 0.373, 6.203], [4.191, 5.452, 5.73], [5.348, 3.901, 11.131], [1.474, 7.513, 7.577], [6.834, 3.367, 14.267], [8.383, 5.905, 6.024], [7.542, 0.557, 7.798], [5.347, 9.317, 7.55], [9.937, 8.491, 5.814], [5.214, 8.133, 8.665], [2.143, 9.734, 5.739], [10.334, 7.8, 11.539], [7.727, 4.65, 12.123], [3.877, 8.506, 9.537], [0.37, 0.536, 10.427], [5.153, 6.782, 7.75], [8.458, 3.424, 7.889], [3.374, 3.024, 12.523], [2.932, 2.97, 8.804], [5.253, 1.24, 11.78], [5.375, 6.476, 6.152], [8.667, 9.199, 9.628], [8.534, 5.994, 7.649], [2.58, 7.702, 11.673], [9.028, 3.075, 6.391], [8.757, 2.294, 12.682], [9.751, 4.434, 9.793], [8.937, 9.77, 5.904], [1.957, 9.967, 17.963], [9.098, 7.178, 5.277], [3.725, 9.862, 5.298], [1.899, 6.135, 6.797], [10.014, 0.705, 9.047], [8.52, 4.809, 8.76], [6.31, 7.922, 11.316], [2.922, 4.879, 6.558], [5.168, 9.394, 5.922], [10.449, 7.977, 7.268], [8.273, 0.963, 11.925], [0.84, 8.941, 5.035], [6.406, 8.052, 9.714], [0.5, 2.056, 10.982], [9.652, 10.425, 11.64], [0.474, 3.736, 10.645], [6.382, 10.398, 5.489], [2.355, 1.893, 7.75], [2.39, 8.423, 10.285], [3.882, 2.265, 9.874], [8.116, 3.704, 13.402], [8.192, 1.866, 5.694], [4.406, 2.558, 11.411], [2.261, 3.598, 5.766], [1.63, 7.418, 9.189], [8.988, 4.465, 5.54], [9.146, 8.675, 11.104], [6.548, 4.97, 11.108], [4.097, 2.517, 23.54], [1.108, 4.319, 16.079], [2.808, 4.27, 23.91], [5.584, 7.892, 18.576], [1.432, 4.269, 22.44], [0.31, 9.519, 22.144], [8.089, 6.012, 21.949], [8.084, 9.514, 21.949], [4.586, 9.709, 19.249], [4.094, 9.517, 23.541], [6.543, 5.988, 18.45], [5.563, 6.018, 22.142], [5.248, 7.767, 23.961], [5.044, 4.376, 16.761], [2.836, 9.517, 21.957], [5.538, 4.053, 18.649], [9.32, 7.581, 19.422], [0.123, 4.191, 17.799], [7.018, 0.748, 20.283], [8.054, 7.766, 23.902], [4.476, 2.199, 19.151], [9.49, 2.49, 17.849], [1.431, 7.77, 22.442], [7.027, 9.474, 18.233], [2.803, 0.767, 23.912], [2.668, 9.441, 19.734], [1.536, 7.876, 20.37], [4.1, 6.017, 23.538], [1.919, 0.773, 20.316], [6.683, 4.269, 22.435], [0.08, 0.829, 15.888], [10.494, 7.77, 23.965], [5.25, 4.268, 23.962], [2.806, 7.77, 23.913], [5.294, 0.589, 16.697], [1.496, 4.235, 20.386], [9.342, 9.517, 23.533], [2.84, 6.021, 21.956], [0.312, 2.52, 22.144], [5.558, 9.52, 22.145], [9.363, 4.271, 19.73], [9.344, 2.518, 23.534], [5.762, 0.743, 18.576], [0.299, 0.775, 17.818], [5.246, 0.769, 23.964], [2.652, 2.655, 19.807], [8.052, 0.77, 23.898], [10.493, 0.768, 23.962], [10.268, 7.527, 17.212], [6.836, 4.216, 20.311], [8.055, 4.271, 23.911], [1.178, 5.992, 18.294], [6.676, 0.769, 22.432], [8.086, 2.526, 21.95], [8.448, 9.418, 19.696], [0.315, 6.02, 22.149], [10.497, 4.267, 23.964], [5.095, 7.718, 16.662], [1.429, 0.769, 22.44], [9.344, 6.016, 23.536], [3.721, 4.616, 19.292], [9.525, 0.696, 19.668], [6.678, 7.769, 22.432], [6.885, 7.796, 20.302], [2.372, 6.055, 19.883], [6.902, 2.502, 18.272], [9.694, 9.457, 17.794], [2.838, 2.515, 21.958], [8.197, 5.932, 19.718], [5.56, 2.52, 22.144], [8.388, 2.452, 19.693], [1.546, 2.514, 18.184], [8.064, 10.096, 15.815], [0.012, 6.654, 13.785], [0.747, 2.683, 14.221], [4.774, 10.487, 14.089], [7.255, 0.167, 12.904], [1.332, 7.547, 15.945], [3.69, 7.359, 19.052], [7.197, 5.765, 15.868], [5.379, 9.033, 11.986], [9.04, 7.69, 15.625], [3.513, 9.457, 16.025], [9.26, 4.464, 14.202], [3.029, 5.91, 16.674], [4.729, 2.476, 15.118], [9.195, 5.69, 17.521], [3.02, 5.43, 11.367]]}, "structure_after_r2SCAN": {"cell_angstrom": [10.5, 10.5, 29.0], "elements": "O O O O O O O O Si O Si O O O Si O Si O O Si O Si O O Si Si Si O O O Si O O O Si O Si O O O Si O O O O O O O O Si Si Si Si O Si O O O O Si O O Si O Si O Si O O O Si Si Hf O O Hf Hf O O O O Hf O O O O O Hf O Hf O O O O Hf O O Hf O Hf O Hf O O O O O O Hf O O O O Hf Hf Hf O Hf O O Hf O O O Hf O Hf O O O Hf Hf O O Hf O Hf O O O Hf O Hf O Ba Sr Ba O O O O Ba O O Sr O Sr Ba O Sr", "tags": "0010101011011011001010000001111001010101011010001010001011110011101010112121222212122121111211212112121222112222121121221121221221221121111212111111111111111111", "positions_angstrom": [[5.346, 7.885, 5.354], [6.791, 5.822, 5.755], [7.887, 8.13, 11.842], [0.037, 2.566, 6.57], [5.907, 6.34, 11.61], [3.437, 4.273, 7.989], [0.9, 4.546, 11.888], [1.665, 0.792, 5.602], [5.607, 10.485, 12.652], [7.844, 1.118, 10.34], [1.586, 2.216, 6.364], [7.186, 5.121, 9.599], [1.62, 9.935, 10.341], [2.336, 8.826, 7.1], [8.468, 0.245, 9.095], [1.764, 3.788, 9.589], [7.77, 0.373, 6.203], [4.191, 5.452, 5.73], [5.462, 3.864, 11.093], [1.474, 7.513, 7.577], [6.938, 3.353, 14.061], [8.383, 5.905, 6.024], [7.542, 0.557, 7.798], [5.347, 9.317, 7.55], [9.937, 8.491, 5.814], [5.214, 8.133, 8.665], [2.143, 9.734, 5.739], [10.421, 7.789, 11.358], [7.916, 4.608, 11.998], [3.878, 8.48, 9.537], [0.41, 0.507, 10.389], [5.153, 6.782, 7.75], [8.458, 3.424, 7.889], [3.477, 3.023, 12.457], [2.932, 2.97, 8.804], [5.335, 1.177, 11.581], [5.375, 6.476, 6.152], [8.645, 9.186, 9.574], [8.534, 5.994, 7.649], [2.604, 7.621, 11.661], [9.028, 3.075, 6.391], [8.91, 2.239, 12.615], [9.76, 4.434, 9.768], [8.937, 9.77, 5.904], [2.59, 10.073, 17.67], [9.098, 7.178, 5.277], [3.725, 9.862, 5.298], [1.899, 6.135, 6.797], [10.065, 0.639, 8.992], [8.52, 4.809, 8.76], [6.373, 7.889, 11.319], [2.922, 4.879, 6.558], [5.168, 9.394, 5.922], [10.449, 7.977, 7.268], [8.332, 0.948, 11.88], [0.84, 8.941, 5.035], [6.404, 8.028, 9.71], [0.54, 2.038, 10.902], [9.69, 10.378, 11.571], [0.488, 3.728, 10.599], [6.382, 10.398, 5.489], [2.355, 1.893, 7.75], [2.387, 8.385, 10.294], [3.916, 2.303, 9.84], [8.281, 3.666, 13.306], [8.192, 1.866, 5.694], [4.51, 2.535, 11.363], [2.261, 3.598, 5.766], [1.653, 7.387, 9.173], [8.988, 4.465, 5.54], [9.194, 8.649, 11.026], [6.65, 4.939, 11.108], [4.789, 2.594, 23.195], [1.611, 4.497, 15.767], [3.5, 4.347, 23.565], [6.25, 7.947, 18.233], [2.123, 4.346, 22.095], [1.001, 9.596, 21.798], [8.781, 6.089, 21.604], [8.775, 9.591, 21.604], [5.242, 9.755, 18.897], [4.785, 9.594, 23.196], [7.165, 6.044, 18.158], [6.254, 6.095, 21.797], [5.939, 7.844, 23.616], [5.578, 4.511, 16.527], [3.527, 9.594, 21.612], [6.188, 4.11, 18.359], [10.019, 7.648, 19.166], [0.765, 4.275, 17.6], [7.66, 0.823, 19.938], [8.745, 7.843, 23.556], [5.06, 2.229, 18.6], [10.14, 2.583, 17.561], [2.122, 7.847, 22.097], [7.699, 9.524, 17.923], [3.494, 0.844, 23.566], [3.338, 9.539, 19.424], [2.253, 7.951, 20.027], [4.791, 6.094, 23.193], [2.576, 0.859, 19.971], [7.374, 4.346, 22.09], [0.624, 0.838, 15.639], [11.186, 7.847, 23.62], [5.941, 4.345, 23.617], [3.497, 7.847, 23.568], [6.086, 0.559, 16.319], [2.131, 4.308, 20.0], [10.034, 9.594, 23.188], [3.531, 6.098, 21.611], [1.003, 2.596, 21.799], [6.25, 9.596, 21.8], [10.035, 4.332, 19.456], [10.036, 2.595, 23.188], [6.44, 0.786, 18.22], [0.912, 0.844, 17.559], [5.937, 0.845, 23.619], [3.322, 2.733, 19.466], [8.744, 0.847, 23.553], [11.184, 0.845, 23.617], [10.9, 7.583, 16.987], [7.526, 4.265, 19.971], [8.747, 4.348, 23.566], [1.835, 6.086, 17.987], [7.367, 0.846, 22.087], [8.778, 2.603, 21.604], [9.108, 9.475, 19.4], [1.006, 6.097, 21.804], [11.188, 4.344, 23.619], [5.86, 7.793, 16.296], [2.12, 0.846, 22.095], [10.035, 6.093, 23.19], [4.448, 4.635, 19.178], [10.169, 0.775, 19.357], [7.37, 7.846, 22.087], [7.559, 7.871, 19.952], [3.068, 6.127, 19.557], [7.545, 2.57, 17.941], [10.348, 9.504, 17.535], [3.529, 2.592, 21.613], [8.864, 5.999, 19.384], [6.251, 2.596, 21.799], [9.019, 2.534, 19.384], [2.214, 2.604, 17.82], [8.65, 10.112, 15.557], [0.51, 6.675, 13.647], [1.049, 2.752, 14.069], [4.691, 10.629, 13.898], [7.289, 0.162, 12.828], [1.96, 7.655, 15.684], [4.335, 7.384, 18.58], [7.716, 5.86, 15.62], [5.444, 8.988, 12.007], [9.663, 7.71, 15.399], [4.016, 9.379, 15.833], [9.453, 4.408, 14.078], [3.615, 5.99, 16.331], [4.924, 2.466, 15.225], [9.8, 5.768, 17.326], [3.123, 5.362, 11.237]]}, "run_times": ["melt and quench of 2 cells with the learned potential PET-MAD, 64 runs (160 atoms): 2,020 to 5,320 s each on 4 vCPUs (AMD EPYC, Intel Xeon).", "r²SCAN relaxation, 127 runs (160 atoms): 115 to 1,219 s each on 16 vCPUs (AMD EPYC, Intel Xeon).", "HSE06 single point, 4 runs (160 atoms): 393 to 486 s each on 16 vCPUs (AMD EPYC)."]}